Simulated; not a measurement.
{"step": "MoO2(acac)2* → MoO2(acac)* + acac*", "abbreviations": {"acac": "acetylacetonate, C5H7O2"}, "face": "Mo(321)", "about": "Part of a network of reactions for the thermal atomic layer deposition of Mo on itself. The slab was cut from the crystal at rev-vdW-DF2's lattice (a = 3.149 Å), and is 8.2 Å thick, with its lowest 45% of atoms held. It has narrow (110) terraces, between close-packed steps. In rev-vdW-DF2's tests of this slab with Cl, CO and an adatom, a finer k-mesh than the energies' moved an energy of adsorption by up to 0.02 eV (0.9%), a wider cell (where the site was the same) by 0.010 eV (0.5%), and more held layers by 0.007 eV (0.4%), where the percentages are of those energies' mean size.", "method": "Plane-wave PAW DFT in our DFT code. rev-vdW-DF2 made the structures and vibrations, from starts that learned potentials proposed, and r²SCAN+rVV10, optB88-vdW and RPBE are single points on those structures. optB88-vdW is close kin to rev-vdW-DF2, so their agreement shows little, and RPBE has no dispersion, so it binds large fragments too weakly. A star marks what is adsorbed. Each fragment is alone in its cell on a clean face, where a film that grows is crowded and rough. Energies are electronic, with no zero-point energy unless they say so. The slab is Mo99, with its lowest 45 atoms held, in a cell of 1.67 nm² by 27.5 Å, with a dipole correction. Its k-mesh is 2×2 shifted for structures and 2×2 shifted for energies, which are extrapolated from a Gaussian smearing of 0.2 eV. Each energy had a search for lower electronic states. rev-vdW-DF2's also tested for a magnet, and the other methods have spin only where it found one. Wavenumbers are with the slab held still, so by the reduced mass the stretch of a bond to one of its atoms is too low, by up to about half where that atom is much the lighter. Reactants and products are each at their lowest found, and apart, from runs that aren't among those timed here. For a metal complex that any cycle doses, a whole silane, H2, O2, O3 and N2O, that is only among the forms in which it lands from the gas. Free molecules and solids were relaxed in rev-vdW-DF2 too, in cells and meshes of their own, and each method has one cutoff for them and the slab. Atoms count as bonded within 1.22 times the sum of their covalent radii plus 0.1 Å, and hollows of different stacking aren't told apart.", "search": "The learned potential PET-MAD began 64 scans, and refined the lowest, which it also tried at 24 other places. Another learned potential climbed from 32 copies of the lowest tops. A second search began from a low pose of MoO2(acac)2* that DFT had relaxed. DFT tried 4 of the lowest paths, and a lower one may exist. Moves between sites and conformers are taken to be faster than the step. One calculator jumped between all these structures, which is the likely cause of any warning on its trajectory's energy.", "known_errors": ["Against 15 barriers of small molecules on Ru, Rh, Ir and NiAl, derived from measurements (three are those of functionals that match molecular beams, one of them RPBE), the mean absolute error was 0.41 eV (46% of the mean size) in rev-vdW-DF2, 0.50 (55%) in r²SCAN+rVV10, 0.35 (39%) in optB88-vdW and 0.16 (18%) in RPBE. On average rev-vdW-DF2 put the 7 from the gas 0.56 eV (77%) too low, the 5 splittings on the surface 0.29 eV (31%) too low and the 3 recombinations 0.28 eV (22%) too high. In rev-vdW-DF2, 29 differences between them of over 0.2 eV (0.87 on average) were 58% off, and 86% had the right sign. So rev-vdW-DF2 missed our pass mark (0.2 eV and 25%, with differences under 50% off and 85% right in sign). RPBE met it. Trends between faces are barely tested. No measured case had a halogen, a precursor or a large ligand, or was on Mo or a silicide.", "In all 26 whole reactions that were checked against tabulated enthalpies (of metal halides, carbonyls and RuO₄), all four methods put the way from the gaseous precursor to the film too far uphill, by a mean 1.6 to 1.9 eV a molecule (47% to 57% of the mean size). Their spread doesn't show this error, and how it's shared among the steps is unknown.", "A random 162 steps were searched again on PET-MAD alone, about three times as hard and from another seed. In rev-vdW-DF2 its top was over 0.1 eV lower (about 14% of a typical barrier) in 24, and that much higher in 11. Only 10 of the lower ones were converged saddles that lead to the products, and those were at most 0.5 eV lower.", "As a test of the program alone, VASP made r²SCAN+rVV10 single points on the same structures for 1099 steps of smaller fragments without spin. Its barriers differed from our DFT code's by a mean 0.004 eV (0.6% of their mean size), and by at most 0.03."], "outcome": "On the lowest proposed path DFT found no saddle, and its start relaxed straight to the products. The top is no stationary point: DFT relaxed it with its reacting coordinates held where PET-MAD's path was highest, and with springs on any other bond within the adsorbate that was about to part.", "top_above_the_reactants_eV": {"r²SCAN+rVV10": 0.55, "optB88-vdW": 0.23, "RPBE": -0.06}, "top_above_the_free_molecule_eV": {"r²SCAN+rVV10": -7.46, "optB88-vdW": -6.75, "RPBE": -3.6, "signs": "agree"}, "reaction_energy_eV": {"rev-vdW-DF2": -1.91, "r²SCAN+rVV10": -2.15, "optB88-vdW": -1.71, "RPBE": -1.48, "range": "0.67 eV, 37% of their mean size (0.44 eV without RPBE)", "signs": "agree"}, "rates": {"about": "By transition-state theory, at kT/h over the highest in free energy of the top and the two sides, with no tunnelling, diffusion or count of equivalent paths. Where two fragments meet, a constant is per site, and is to be multiplied by both coverages. The adsorbate's atoms vibrate harmonically on a rigid slab, with imaginary modes and those under 50 cm⁻¹ raised to that, which understates the entropy of what is loosely bound.", "°C": [200, 300, 400], "forward": {"rev-vdW-DF2_zero_point_change_to_the_top_eV": 0.08, "rev-vdW-DF2_prefactor_over_the_top_at_300_°C_per_s": "2.2e+13", "log10_rate_constant_per_s": {"rev-vdW-DF2": [7.7, 8.7, 9.4], "r²SCAN+rVV10": [6.6, 7.8, 8.7], "optB88-vdW": [10.0, 10.6, 11.1], "RPBE": [13.0, 13.1, 13.1], "range": [6.4, 5.3, 4.4], "range_without_RPBE": [3.4, 2.8, 2.4]}}, "backward": {"rev-vdW-DF2_zero_point_change_to_the_top_eV": 0.16, "rev-vdW-DF2_prefactor_over_the_top_at_300_°C_per_s": "1.1e+15", "log10_rate_constant_per_s": {"rev-vdW-DF2": [-11.8, -7.1, -3.8], "r²SCAN+rVV10": [-15.5, -10.1, -6.4], "optB88-vdW": [-7.3, -3.4, -0.6], "RPBE": [-2.0, 1.0, 3.1], "range": [13.5, 11.1, 9.5], "range_without_RPBE": [8.2, 6.7, 5.8]}}, "from_the_gas": {"about": "Of an ideal gas that is trapped at every collision, and then either leaves or takes this step, on 15 sites a nm².", "collisions_per_site_and_s_at_10_Pa": [4500.0, 4100.0, 3700.0], "log10_chance_per_collision": {"rev-vdW-DF2": [0.0, 0.0, 0.0], "r²SCAN+rVV10": [0.0, 0.0, 0.0], "optB88-vdW": [0.0, 0.0, 0.0], "RPBE": [0.0, 0.0, 0.0], "range": [0.0, 0.0, 0.0], "range_without_RPBE": [0.0, 0.0, 0.0]}}}, "in_rev-vdW-DF2": {"apart": {"MoO2(acac)2*": "Mo to 6 Mo; O to 2 Mo (×3); C to 1 Mo; C to 3 Mo; H to 1 Mo; C to 2 Mo; O to 3 Mo", "MoO2(acac)*": "Mo to 6 Mo; C to 2 Mo (×2); O to 1 Mo (×2); C to 1 Mo (×2); H to 1 Mo; O to 2 Mo; O to 3 Mo", "acac*": "C to 1 Mo; O to 2 Mo (×2); C to 2 Mo (×2)"}, "along_the_path": {"top": {"eV_against_the_top_on_the_structures_mesh": 0.0, "parting_Mo1–O21_Å": 2.67, "bonded": "Mo to 5 Mo; O to 1 Mo; O to 2 Mo (×3); O to 3 Mo"}, "after": {"eV_against_the_top_on_the_structures_mesh": -0.08, "parting_Mo1–O21_Å": 3.33, "bonded": "Mo to 5 Mo; O to 1 Mo; O to 2 Mo (×3); O to 3 Mo"}}, "at_the_top": {"bonds_to_the_slab_Å": {"Mo1–Mo(s)": [2.6, 2.78, 2.81, 2.88, 3.32], "O15–Mo(s)": [2.29], "O21–Mo(s)": [2.13, 2.18], "O29–Mo(s)": [2.11, 2.15], "O30–Mo(s)": [2.06, 2.07, 2.31], "O31–Mo(s)": [2.01, 2.11]}, "own_bonds_Å": {"C2–C6": 1.5, "Mo1–O7": 2.09, "C6–O7": 1.28, "C6–C8": 1.41, "C8–C10": 1.39, "C10–C11": 1.49, "Mo1–O15": 2.16, "C10–O15": 1.31, "C16–C20": 1.49, "C20–O21": 1.33, "C20–C22": 1.39, "C22–C24": 1.4, "C24–C25": 1.49, "C24–O29": 1.32, "Mo1–O30": 2.05, "Mo1–O31": 2.07}, "bader_charge_e": -2.62, "bader_charges_e": {"Mo1": 1.29, "C2": 0.02, "C6": 0.74, "O7": -1.13, "C8": -0.04, "C10": 0.65, "C11": -0.01, "O15": -1.19, "C16": 0.01, "C20": 0.58, "O21": -1.19, "C22": -0.01, "C24": 0.61, "C25": 0.02, "O29": -1.19, "O30": -1.1, "O31": -1.04}, "work_function_eV": {"clean": 4.46, "with_it": 3.32}, "d_band_centre_of_the_bonded_atoms_when_clean_eV": -0.19, "largest_move_of_a_slab_atom_Å": 0.19, "wavenumbers_cm-1": "35i 38 48 55 76 93 97 106 121 123 140 154 158 165 181 192 195 207 209 216 221 241 247 258 263 279 302 382 410 418 428 446 462 463 502 512 518 548 552 584 623 644 647 772 791 911 920 924 933 992 995 996 1001 1004 1008 1010 1011 1148 1174 1241 1260 1286 1331 1341 1342 1346 1352 1358 1390 1403 1409 1412 1416 1418 1426 1449 1472 1517 1525 2848 2900 2901 2907 2948 2950 2961 3001 3030 3039 3042 3045 3099 3104", "structure_Å": "Mo1 0.00 0.00 0.95; C2 0.08 0.43 5.34; H3 0.90 -0.27 5.55; H4 -0.67 0.37 6.15; H5 0.51 1.44 5.33; C6 -0.52 0.14 3.99; O7 0.31 0.18 3.01; C8 -1.88 -0.20 3.88; H9 -2.43 -0.34 4.80; C10 -2.59 -0.37 2.69; C11 -4.01 -0.82 2.71; H12 -4.36 -1.05 3.72; H13 -4.12 -1.71 2.07; H14 -4.67 -0.05 2.25; O15 -2.08 -0.12 1.50; C16 1.65 -2.70 3.65; H17 1.67 -3.01 4.71; H18 1.90 -1.63 3.57; H19 2.42 -3.26 3.10; C20 0.32 -2.96 3.03; O21 0.20 -2.53 1.77; C22 -0.74 -3.61 3.66; H23 -0.62 -3.82 4.72; C24 -1.93 -4.05 3.06; C25 -3.02 -4.71 3.82; H26 -3.17 -5.74 3.44; H27 -2.81 -4.75 4.90; H28 -3.98 -4.18 3.65; O29 -2.12 -3.98 1.76; O30 2.02 -0.28 0.74; O31 0.64 1.97 0.80; Mo(s) 1.44 0.13 -1.46; Mo(s) -0.96 -1.23 -1.46; Mo(s) -0.71 1.88 -0.70; Mo(s) -2.93 0.37 -0.57; Mo(s) 1.50 -2.16 0.06; Mo(s) -0.87 -3.42 0.15; Mo(s) -3.21 -4.76 0.08; Mo(s) 3.93 -0.55 0.01; Mo(s) 1.76 3.05 -0.61"}}, "notes": ["Whatever has over nine atoms other than H is in a wider cell than the rest. Each energy is taken against its own cell's clean slab.", "Another path has a saddle in rev-vdW-DF2, at +0.18 eV from this top.", "In RPBE the top lies below the reactants or the products, so the barrier is only the rise to the higher of those."], "run_times": ["a search for a fragment's poses with the learned potential PET-MAD (130 atoms): 2,681 s on 16 vCPUs (Intel Xeon).", "a search for a step's saddles with the learned potential PET-MAD, 2 runs (130 atoms): 2,827 to 8,127 s each on 16 vCPUs (AMD EPYC, Intel Xeon).", "rev-vdW-DF2 search for a saddle and its ends in our DFT code, with the learned potential PET-MAD choosing the steps, 2 runs (130 atoms): 3,456 to 6,120 s each on 16 vCPUs (AMD EPYC, Intel Xeon).", "rev-vdW-DF2 relaxation of a slab in our DFT code (99 atoms): 82 s on 16 vCPUs (AMD EPYC).", "rev-vdW-DF2 single point on a slab in our DFT code, with a search for lower electronic states, 3 runs (99 to 130 atoms): 55 to 866 s each on 16 vCPUs (AMD EPYC).", "r²SCAN+rVV10 single point on a slab in our DFT code, with a search for lower electronic states, 2 runs (99 to 130 atoms): 239 to 354 s each on 16 vCPUs (AMD EPYC).", "optB88-vdW single point on a slab in our DFT code, with a search for lower electronic states, 2 runs (99 to 130 atoms): 102 to 105 s each on 16 vCPUs (AMD EPYC).", "RPBE single point on a slab in our DFT code, with a search for lower electronic states, 2 runs (99 to 130 atoms): 40 to 126 s each on 16 vCPUs (AMD EPYC).", "searches for saddles and their ends with a learned potential, and not DFT (130 atoms): 14 s on one shared H100.", "rev-vdW-DF2 force constants of an adsorbate by finite differences in our DFT code, 6 runs (130 atoms): 1,113 to 2,757 s each on 16 vCPUs (AMD EPYC, Intel Xeon)."]}